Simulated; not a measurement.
{"material": "amorphous Si₆₆Ca₃₄ oxide", "nominal_atomic_percent": {"Ca": 12.78, "O": 62.41, "Si": 24.81}, "how_its_cells_were_made": "The learned potential PET-MAD-S 1.6 cooled 6 melts of about 101 atoms (starting temperature 3600 to 4000 K) at 80 to 89 K/ps, with its pressure corrected to DFT's, to 45% of their starting temperature, and then to 300 K in a few ps. VASP, in r²SCAN+rVV10 without spin, then relaxed each glass's atoms and volume at 0 K. Springs kept the hot anions from pairing. So fast a quench leaves more disorder than a real glass has, and the composition may really crystallise or unmix.", "cells": 6, "density": {"method": "The volume that VASP's r²SCAN+rVV10 gave after the learned potential's quench.", "known_error": "It was 4% from the measured density (root mean square) in 45 oxide glasses and dense films.", "g_per_cm3": 2.67}, "thermal_conductivity": {"method": "Calculated by the harmonic theory of Allen and Feldman, in r²SCAN+rVV10 without spin, by our plane-wave PAW DFT code. That relaxed each cell's atoms again at its volume, to 0.003 eV/Å, and found its force constants by perturbation theory, at 500 eV and Γ. They were interpolated to 4×4×4 wavevectors, with the long-ranged forces of the Born charges. A mode's diffusivity sums its couplings to the others by the heat flux, and we gave that sum's delta function a Gaussian's standard deviation of 1.3 meV, which is four spacings of the lower half of the modes. The modes have Bose–Einstein statistics, and the structure is frozen at every temperature. Anharmonicity, the long free paths of sound waves, any electrons' heat and a film's interfaces are left out.", "known_error": "It usually reads low, and it failed its check on films. For about 55 bulk oxide glasses at room temperature, it gave a median 0.8 of the measured value, and 0.65 to 1.1 for eight in ten. About a quarter of those were measured as diffusivities, which we multiplied by our own heat capacities. For 19 oxide and nitride films the median was 0.8 too, but that range was 0.5 to 1.6, and it predicted the changes between one laboratory's films no better than assuming none. In–Zn and In–Ga–Zn oxides read 0.45 to 0.75, and no oxide of Hf or Zr could be checked. Other temperatures are nearly unchecked, and the cold values can be much lower still, as Si₃N₄'s was at 100 K.", "numerical_tests": "In tests on three to fourteen oxide cells each, other k-points, a higher cutoff or HSE06 moved the value at 300 K by under 2%. Twice the atoms moved Al₂O₃'s by 2%, and SiO₂'s by −1 ± 8%. VASP's force constants, with our own sum, agreed within 3% in two cells.", "cautions": ["Some of these results are doubtful; see the notes after them."], "at_300_k_w_per_m_k": 0.817, "its_standard_error_over_the_cells": 0.02, "by_cell_at_300_k_w_per_m_k": {"1": 0.793, "2": 0.857, "3": 0.795, "4": 0.806, "5": 0.879, "6": 0.773}, "thermal_diffusivity_at_300_k_mm2_per_s": 0.418, "by_temperature_w_per_m_k": {"100 K": 0.436, "150 K": 0.591, "200 K": 0.693, "250 K": 0.765, "300 K": 0.817, "400 K": 0.889, "500 K": 0.933, "600 K": 0.962}, "notes_on_the_results": {"cautions": ["In cell 5, some interpolated modes away from Γ are imaginary, and are left out."]}}, "minimum_thermal_conductivity": {"method": "Cahill and Pohl's formula, for comparison, with the speeds of sound from Voigt's averages of VASP's r²SCAN+rVV10 elastic constants. For those a learned potential proposed how the ions follow a strain.", "known_error": "For about 75 oxides and nitrides, the value at 300 K was a median 1.0 times the measured one, and 0.7 to 1.6 for eight in ten. Such cells' Young's moduli average about a fifth under the measured ones, so the speeds are probably a tenth low.", "longitudinal_and_transverse_speeds_km_per_s": [5.54, 3.21], "at_300_k_w_per_m_k": 1.0, "at_high_temperature_w_per_m_k": 1.2}, "thermodynamics": {"method": "Our harmonic sums over the same r²SCAN+rVV10 modes of our DFT code, at constant volume.", "known_error": "They weren't checked against measurements. They leave out anharmonicity, expansion, the glass transition and the configurational entropy.", "heat_capacity_j_per_g_k": {"100 K": 0.288, "150 K": 0.44, "200 K": 0.559, "250 K": 0.655, "300 K": 0.733, "400 K": 0.848, "500 K": 0.924, "600 K": 0.975}, "vibrational_entropy_at_300_k_j_per_k_and_mole_of_atoms": 16.3, "zero_point_energy_mev_per_atom": 91.8}, "vibrations": {"method": "Our sums over the same harmonic r²SCAN+rVV10 modes and Allen–Feldman diffusivities of our DFT code, with the cells pooled. A participation ratio is 1 where all atoms share a mode's energy equally.", "known_error": "They weren't checked against measurements. In four cells of various glasses, VASP's wavenumbers agreed within about 5 cm⁻¹ (root mean square). So small a cell describes the lowest band poorly, and overstates a localised mode's participation ratio.", "columns": ["per cent of the modes", "their mean diffusivity in mm²/s", "per cent of the conductivity at 300 K", "their mean participation ratio at Γ", "per cent of the infrared intensity at Γ, by the Born charges of every cell"], "by_wavenumber_per_cm": {"0 to 100": [6.7, 0.788, 19.3, 0.39, 0.6], "100 to 200": [15.2, 0.58, 31.2, 0.4, 2.9], "200 to 300": [14.8, 0.441, 21.4, 0.41, 5.5], "300 to 400": [12.8, 0.306, 11.5, 0.43, 5.8], "400 to 500": [12.3, 0.289, 9.0, 0.43, 12.2], "500 to 600": [6.0, 0.196, 2.6, 0.35, 3.7], "600 to 700": [4.1, 0.172, 1.2, 0.29, 2.4], "700 to 800": [5.4, 0.17, 1.3, 0.24, 4.9], "800 to 900": [2.8, 0.065, 0.2, 0.12, 5.0], "900 to 1000": [6.5, 0.113, 0.6, 0.14, 23.6], "1000 to 1100": [8.9, 0.219, 1.2, 0.21, 24.4], "1100 to 1200": [3.9, 0.238, 0.4, 0.12, 7.8], "1200 to 1300": [0.4, 0.122, 0.0, 0.03, 1.3]}}, "dielectric_response": {"method": "Perturbation theory in r²SCAN+rVV10 by our DFT code, on a shifted 2×2×2 mesh, with the ions' part from the harmonic modes at Γ. One soft mode can dominate that part in a cell, so these are medians over every cell.", "known_error": "These weren't themselves checked against measurements. In 356 oxide cells both constants were a median 2% above those of a method in VASP, whose static constant erred by about 25% against measured oxides. That one was 1.6 to 1.8 times too high for five of nine films with much La or Zr, and only 0.4 to 0.6 of the four highest measured constants, those of Nb₂O₅, SrTa₂O₆, LaLuO₃ and a bismuth borate.", "electronic_dielectric_constant": 2.53, "static_dielectric_constant": 7.96, "mean_born_charges_e": {"Ca": 2.35, "O": -1.72, "Si": 3.11}}, "run_times": ["r²SCAN+rVV10 relaxation, perturbation theory with a field and Allen–Feldman sums in our DFT code, 6 runs (99 to 101 atoms): 427 to 514 s each on 16 vCPUs (AMD EPYC)."]}